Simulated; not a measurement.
{"formula": "Cs3TlIn2I6", "space_group": "C2/m", "property": "relaxed structure and formation energy", "method": {"name": "r²SCAN+rVV10", "program": "our DFT code"}, "notes": ["A learned potential took the relaxation's first steps, and DFT finished it. No distortion of lower symmetry was looked for, except any that an order of spins or orbitals brings, so the crystal may be unstable against one.", "The values with spin–orbit coupling rest on a further run, with no atom moved. All the others leave it out. In our tests on six compounds, our DFT code and VASP differed by 0.01 eV per atom on average in the coupling's effect on the formation energy.", "The hull is built from a list of measured and predicted phases of these elements, in the same method. Most of those were relaxed by a learned potential and then loosely by DFT, which in a few left the potential's cell as it was.", "Without spin–orbit coupling, which lowers free atoms of Tl, Pb, Bi and Po, the cohesive energy is too high.", "A label such as Cs1 counts that element's sites, in the structure's order.", "The formation energy is relative to bcc Cs, hcp Tl, fcc In and solid I₂.", "Our list of phases has no other structure of this formula, so none was compared.", "Without spin–orbit coupling, the gap in r²SCAN+rVV10 of a halide of Tl or Pb is typically about 10% too narrow.", "With spin–orbit coupling a gap in r²SCAN+rVV10 is usually too narrow, so it needn't be nearer the real one than the gap without."], "values": {"formation_energy_eV_per_atom": -1.133, "energy_above_hull_meV_per_atom": 63, "cohesive_energy_eV_per_atom": 2.69, "band_gap_eV": 2.7, "gap_is_direct": false, "least_direct_gap_eV": 2.71, "density_g_per_cm3": 4.54, "volume_Å3_per_atom": 48.54, "magnetic_order": "none", "formation_energy_with_spin_orbit_eV_per_atom": -1.106, "band_gap_with_spin_orbit_eV": 2.58, "least_direct_gap_with_spin_orbit_eV": 2.59, "dimensions_of_bonding": 3, "is_polar": false, "nearest_neighbours_Å": {"In–I": 3.51, "Tl–I": 3.52, "Cs–I": 3.79}, "neighbours": {"Cs1": "6 I at 3.79 Å [CsI₆ octahedron, angles 85 to 95°]", "Cs2": "6 I at 3.79 Å [CsI₆ octahedron, angles 85 to 95°]", "Tl": "6 I at 3.52 Å [TlI₆ octahedron, angles 86 to 94°]", "In": "6 I at 3.51 Å [InI₆ octahedron, angles 86 to 94°]", "I1": "2 In at 3.51 Å, 1 Tl at 3.52 Å and 3 Cs at 3.79 Å", "I2": "2 In at 3.51 Å, 1 Tl at 3.52 Å and 3 Cs at 3.79 Å"}, "lowest_mixture_of_other_formulas": [{"formula": "CsI", "space_group": "Pm-3m", "share_of_atoms": 0.5, "formation_energy_eV_per_atom": -1.802, "structure_is_from": "the Materials Project"}, {"formula": "InI", "space_group": "Cmcm", "share_of_atoms": 0.333, "formation_energy_eV_per_atom": -0.522, "structure_is_from": "the Materials Project"}, {"formula": "TlI", "space_group": "Cmcm", "share_of_atoms": 0.167, "formation_energy_eV_per_atom": -0.724, "structure_is_from": "the Materials Project"}], "energy_above_that_mixture_meV_per_atom": 63}, "structure": {"cell": {"a": 8.907, "b": 15.429, "c": 8.983, "beta": 109.3}, "sites": [["Cs", "2a", 0, 0, 0], ["Cs", "4g", 0, 0.3336, 0], ["Tl", "2d", 0, 0.5, 0.5], ["In", "4h", 0, 0.1668, 0.5], ["I", "4i", 0.2395, 0, 0.7217], ["I", "8j", 0.2412, 0.3328, 0.722]], "relaxed_in": "r²SCAN+rVV10", "before_relaxation": {"source": "a calculated one from the Alexandria database", "space_group": "C2/m", "cell": {"a": 9.129, "b": 15.807, "c": 9.112, "beta": 109.5}, "sites": [["Cs", "2a", 0, 0, 0], ["Cs", "4g", 0, 0.3334, 0], ["Tl", "2d", 0, 0.5, 0.5], ["In", "4h", 0, 0.1665, 0.5], ["I", "4i", 0.2395, 0, 0.723], ["I", "8j", 0.2417, 0.3325, 0.7225]]}}, "notes_on_the_results": {"notes": ["Through its 6 I, Tl shares edges with 6 In. Through its 6 I, In shares edges with 3 Tl and 3 In. That count leaves out Cs.", "No moments survive from a start with parallel spins.", "The band gap is indirect, from a point near k = (0.13, 0, −0.21) to the zone-boundary point k = (0, 0, 0.5). At their nearest, the two edges' k-points lie 0.26 Å⁻¹ apart. The least direct gap lies at the zone-boundary point k = (0, 0, 0.5). Here k is in the reciprocal axes of the conventional cell."], "on_the_method": {"known_error": "On compounds with a large volume per atom in our tests, it missed measured formation enthalpies by 0.06 eV per atom and volumes by 1.7% on average. Its competing phases and elements may have used any of our builds. Put on one zero, their energies agreed within 0.13 meV per atom in nine of ten, but about one magnetic run in fifty ended in another state."}}, "run_times": {"relaxation_and_ground_state": ["The learned potential PET-MAD, first guess at the structure, which DFT may not use (12 atoms): 10 s on 4 vCPUs (Intel Xeon).", "Our DFT code, r²SCAN+rVV10 single point (12 atoms, 3×3×3 k-mesh, spin-polarised): 6 s on 16 vCPUs (AMD EPYC).", "Our DFT code, r²SCAN+rVV10 single point (12 atoms, 18 k-points): 23 s on 4 vCPUs (Intel Xeon).", "Our DFT code, r²SCAN+rVV10 relaxation, 2 runs (12 atoms): 15 s (80 k-points, 2 steps) and 25 s (3×3×3 k-mesh, 7 steps) on 16 vCPUs (Intel Xeon).", "Our DFT code, r²SCAN+rVV10 single point with band energies, 2 runs (12 atoms, 3×3×3 k-mesh): 8 s (bands at 11 k-points) and 15 s (bands at 50 k-points) on 16 vCPUs (Intel Xeon).", "Our DFT code, r²SCAN+rVV10 single point with band energies, 2 runs (12 atoms, 3×3×3 k-mesh, bands at 10 k-points): 25 to 32 s each on 4 vCPUs (Intel Xeon).", "Our DFT code, r²SCAN+rVV10+SOC single point with band energies, 2 runs (12 atoms, 18 k-points): 21 s (with a search for the band edges over many further k-points) and 29 s (bands at 13 k-points) on 16 vCPUs (Intel Xeon).", "Together these used 38 vCPU-minutes."]}}